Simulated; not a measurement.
{"formula": "Sr5Bi3", "space_group": "P6_3/mcm", "property": "phonon spectrum", "method": {"name": "harmonic phonons by finite displacements in r²SCAN+rVV10", "program": "The DFT code for the forces and phonopy 4.13 for the interpolation, with our own scripts for the force constants and sums", "known_error": "In our tests on crystals that r²SCAN makes magnetic metals, the highest optical frequency at Γ, without any longitudinal shift, was typically 4% from the measured one and at worst 19% (12 crystals), but it gave a stable ferromagnet (hcp Co) a large imaginary mode in two programs."}, "notes": ["The force constants are from frozen waves at 4 distinct wavevectors, on a superlattice that is at least 14 Å across. The softest waves were calculated again with more k-points.", "The electrons are smeared by 0.15 eV, which weakens any anomaly that comes from the Fermi surface.", "The sums over the modes are given whether or not the crystal survives to each temperature, and leave out anharmonicity, thermal expansion, the electrons' part and the spins' part.", "The k-points can move a metal's low modes far: in our tests a denser mesh raised one by half in one metal, and made a large imaginary one real in another.", "The spectrum is that of this magnetic state, and weak moments that the real metal lacks could hide an instability.", "An instability that the Fermi surface causes between the calculated wavevectors could be missed, as could a weak one to a uniform strain.", "The Debye temperature is that of a Debye spectrum with the same mean frequency, and can lie far from the usual one, which rests on the sound waves.", "The dispersion's lines are in the reciprocal axes of the conventional cell, and run from Γ up to the wave that doubles the primitive cell. A point with * is interpolated, which is least sure for the lowest branches, and can make a real mode imaginary.", "The vibrations are calculated without spin–orbit coupling, which can shift them with such heavy atoms."], "caution": "Some of these results are doubtful; see the notes after them.", "structure": {"cell": {"a": 9.672, "c": 7.479}, "sites": [["Sr", "4d", "1/3", "2/3", 0], ["Sr", "6g", 0.2518, 0, 0.25], ["Bi", "6g", 0.6097, 0, 0.25]], "relaxed_in": "r²SCAN+rVV10", "starting_structure": "a calculated one from the Materials Project"}, "values": {"has_imaginary_modes": false, "highest_frequency_cm-1": 156, "optical_frequencies_at_gamma_cm-1": [27, 27, 37, 43, 43, 55, 55, 58, 58, 62, 63, 64, 64, 65, 70, 70, 78, 78, 78, 80, 81, 83, 84, 84, 90, 90, 91, 93, 93, 98, 98, 106, 106, 109, 112, 112, 119, 121, 132, 140, 140, 148, 148, 150, 155], "frequencies_at_zone_boundary_cm-1": {"M": [25, 29, 38, 38, 41, 43, 43, 43, 45, 54, 56, 56, 61, 61, 66, 66, 67, 68, 69, 73, 74, 74, 78, 80, 82, 85, 86, 86, 89, 89, 91, 91, 97, 99, 101, 104, 108, 111, 121, 126, 130, 134, 136, 141, 143, 150, 154, 156], "A": [37, 37, 37, 37, 47, 47, 47, 47, 47, 47, 56, 56, 56, 56, 65, 65, 73, 73, 74, 74, 74, 74, 74, 74, 82, 82, 82, 82, 100, 100, 100, 100, 108, 108, 109, 109, 109, 109, 110, 110, 132, 132, 137, 137, 145, 145, 145, 145], "L": [38, 38, 39, 39, 40, 40, 55, 55, 56, 56, 57, 57, 58, 58, 61, 61, 64, 64, 72, 72, 73, 73, 82, 82, 83, 83, 88, 88, 93, 93, 95, 95, 102, 102, 110, 110, 116, 116, 121, 121, 123, 123, 134, 134, 147, 147, 147, 147]}, "dispersion_cm-1": {"(ζ, 0, 0)": {"ζ = 0": [0, 0, 0, 27, 27, 37, 43, 43, 55, 55, 58, 58, 62, 63, 64, 64, 65, 70, 70, 78, 78, 78, 80, 81, 83, 84, 84, 90, 90, 91, 93, 93, 97, 97, 106, 106, 109, 112, 112, 119, 121, 132, 140, 140, 148, 148, 150, 155], "ζ = 1/4*": [16, 22, 29, 33, 35, 38, 41, 43, 52, 54, 54, 60, 60, 62, 64, 65, 67, 69, 72, 75, 75, 77, 77, 78, 83, 84, 85, 88, 90, 90, 96, 96, 97, 98, 102, 104, 106, 113, 118, 121, 124, 134, 138, 142, 144, 148, 152, 156], "ζ = 1/2": [25, 29, 38, 38, 41, 43, 43, 43, 45, 54, 56, 56, 61, 61, 66, 66, 67, 68, 69, 73, 74, 74, 78, 80, 82, 85, 86, 86, 89, 89, 91, 91, 97, 99, 101, 104, 108, 111, 121, 126, 130, 134, 136, 141, 143, 150, 154, 156]}, "(ζ, ζ, 0)": {"ζ = 0": [0, 0, 0, 27, 27, 37, 43, 43, 55, 55, 58, 58, 62, 63, 64, 64, 65, 70, 70, 78, 78, 78, 80, 81, 83, 84, 84, 90, 90, 91, 93, 93, 97, 97, 106, 106, 109, 112, 112, 119, 121, 132, 140, 140, 148, 148, 150, 155], "ζ = 1/3*": [26, 33, 33, 42, 44, 44, 44, 44, 48, 49, 51, 51, 61, 61, 66, 66, 69, 70, 73, 73, 74, 74, 75, 81, 84, 84, 84, 87, 87, 89, 93, 93, 93, 96, 96, 100, 112, 118, 118, 126, 130, 137, 138, 138, 144, 144, 156, 156], "ζ = 1/2": [25, 29, 38, 38, 41, 43, 43, 43, 45, 54, 56, 56, 61, 61, 66, 66, 67, 68, 69, 73, 74, 74, 78, 80, 82, 85, 86, 86, 89, 89, 91, 91, 97, 99, 101, 104, 108, 111, 121, 126, 130, 134, 136, 141, 143, 150, 154, 156]}, "(0, 0, ζ)": {"ζ = 0": [0, 0, 0, 27, 27, 37, 43, 43, 55, 55, 58, 58, 62, 63, 64, 64, 65, 70, 70, 78, 78, 78, 80, 81, 83, 84, 84, 90, 90, 91, 93, 93, 97, 97, 106, 106, 109, 112, 112, 119, 121, 132, 140, 140, 148, 148, 150, 155], "ζ = 1/4*": [20, 20, 28, 35, 35, 44, 44, 49, 54, 54, 56, 56, 59, 60, 60, 66, 67, 72, 72, 76, 76, 76, 77, 79, 82, 82, 87, 87, 93, 94, 94, 101, 103, 103, 104, 104, 109, 112, 112, 119, 119, 133, 141, 141, 146, 147, 147, 149], "ζ = 1/2": [37, 37, 37, 37, 47, 47, 47, 47, 47, 47, 56, 56, 56, 56, 65, 65, 73, 73, 74, 74, 74, 74, 74, 74, 82, 82, 82, 82, 100, 100, 100, 100, 108, 108, 109, 109, 109, 109, 110, 110, 132, 132, 137, 137, 145, 145, 145, 145]}}, "density_of_states": {"bin_width_cm-1": 10, "percent_of_modes": [0, 0, 2, 7, 8, 11, 11, 11, 10, 10, 7, 6, 4, 5, 7, 2]}, "mean_frequency_cm-1": 85, "mean_frequency_by_element_cm-1": {"Sr": 95, "Bi": 68}, "debye_temperature_of_the_mean_frequency_K": 163, "widest_gap_cm-1": 0, "zero_point_energy_meV_per_atom": 15.8, "vibrational_free_energy_meV_per_atom": {"50 K": 14, "100 K": 5, "200 K": -29, "298 K": -75, "600 K": -261, "1000 K": -567}, "vibrational_entropy_J_per_K_mol_atoms": {"50 K": 10.7, "100 K": 23.9, "200 K": 39.9, "298 K": 49.7, "600 K": 66.9, "1000 K": 79.7}, "isochoric_heat_capacity_J_per_K_mol_atoms": {"50 K": 15.6, "100 K": 21.8, "200 K": 24.1, "298 K": 24.5, "600 K": 24.8, "1000 K": 24.9}, "isochoric_specific_heat_at_298_K_J_per_g_K": 0.184, "mean_on_site_force_constant_N_per_m": {"Sr": 53, "Bi": 65}, "rms_displacement_along_one_axis_at_298_K_Å": {"Sr": 0.131, "Bi": 0.11}, "rms_displacement_along_one_axis_at_0_K_Å": {"Sr": 0.049, "Bi": 0.037}, "rms_displacement_by_axis_at_298_K_Å": {"Sr": {"c": 0.16, "perpendicular to c": 0.115}, "Bi": {"c": 0.133, "perpendicular to c": 0.095}}}, "ground_state": {"method": "r²SCAN+rVV10", "program": "dft", "energy_above_hull_meV_per_atom": 0, "magnetic_order": "ferromagnetic", "kind_of_order_is_decided_in_this_method": false}, "notes_on_the_results": {"notes": ["Those differ slightly, which adds to the error of any difference between the runs, and can by itself fail a check.", "The zone's boundary is listed only where a wave doubles the cell. The softest mode there has 82% of its kinetic energy on Sr and 18% on Bi, and moves the atoms mostly along c. Sr moves furthest.", "The spectrum has no gap wider than 6 cm⁻¹.", "It's calculated as a metal, without LO–TO splitting, so if the real crystal has a gap, the top of each band of modes may be too low.", "The forces are those of its calculated ferromagnetic order at 0 K.", "The remaining notes are on the crystal's structure and ground state.", "The magnetic order is undecided, since a rougher run with opposed spins, which are slight within the atomic spheres, ended near or below parallel spins and wasn't followed up. DFT often gives a metal weak moments that the real one lacks, so this one's may not be real."]}, "run_times": {"this_property": ["r²SCAN+rVV10 single point, 22 runs (spin-polarised): from 41 s (16 atoms, 288 k-points) to 9.4 min (32 atoms, 144 k-points) on 16 vCPUs (AMD EPYC), summing to 2.4 h.", "r²SCAN+rVV10 single point, 8 runs (32 atoms, 240 k-points, spin-polarised): 6.2 to 10 min each on 32 vCPUs (AMD EPYC), summing to 66 min.", "r²SCAN+rVV10 single point, 4 runs (32 atoms, 144 k-points, spin-polarised): 64 to 71 min each on 16 vCPUs (AMD EPYC), summing to 4.5 h.", "phonopy, phonon spectrum and thermal properties from given force constants (16 atoms): 2 s on 4 vCPUs (AMD EPYC).", "phonopy, phonon density of states from given force constants (16 atoms): 2 s on 4 vCPUs (AMD EPYC).", "phonopy, phonon dispersion from given force constants (16 atoms): 2 s on 4 vCPUs (AMD EPYC).", "Together these used 146 vCPU-hours."]}}